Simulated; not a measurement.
{"formula": "Zr3Ni2PtZn3", "space_group": "P-62m", "property": "plasma frequency and Fermi velocity", "method": {"name": "r²SCAN", "program": "The DFT code and BoltzTraP2 26.3.1", "known_error": "In our tests on 28 metals, its plasma frequencies missed the measured ones by 13% in the median and were mostly too high, most of all in the magnets Fe and FeSn, at 1.7 and 2.6 times the measured."}, "notes": ["BoltzTraP2 interpolated the bands from 140 irreducible k-points. The sums over the Fermi surface are at 300 K, without spin–orbit coupling. The plasma frequency is Drude's, unscreened. All electrons are taken to have one mean free path λ, which isn't calculated. Correlations that make electrons heavier are left out."], "structure": {"cell": {"a": 6.952, "c": 3.464}, "sites": [["Zr", "3f", 0.4052, 0, 0], ["Ni", "2d", "1/3", "2/3", 0.5], ["Pt", "1a", 0, 0, 0], ["Zn", "3g", 0.7265, 0, 0.5]], "relaxed_in": "r²SCAN", "starting_structure": "a calculated one from the Open Quantum Materials Database"}, "values": {"plasma_frequency_eV": 3.74, "rms_fermi_velocity_1e5_m_per_s": 3.75, "resistivity_times_mean_free_path_1e-16_ohm_m2": 13.8, "lowest_plasma_frequency_eV": 3.18, "highest_plasma_frequency_eV": 4.66, "resistivity_times_mean_free_path_along_best_axis_1e-16_ohm_m2": 9.32, "resistivity_times_mean_free_path_along_worst_axis_1e-16_ohm_m2": 18.1}, "ground_state": {"method": "r²SCAN", "program": "dft", "energy_above_hull_meV_per_atom": 26, "magnetic_order": "none"}, "notes_on_the_results": {"notes": ["The plasma frequency is 3.18 eV in the ab plane and 4.66 along c, with a root mean square of 3.74. On their own k-mesh, these sums have 0.61 states per eV and atom at the Fermi level.", "The resistivity times λ is 18.1 × 10⁻¹⁶ Ω m² in the ab plane and 9.32 along c, with a harmonic mean of 13.8."]}, "run_times": {"this_property": ["r²SCAN single point with band energies, 2 runs (9 atoms, 396 k-points): 22 s (bands at 56 k-points) and 32 s (bands at 140 k-points) on 4 vCPUs (AMD EPYC).", "r²SCAN single point with band energies (9 atoms, 396 k-points, bands at 320 k-points): 18 s on 16 vCPUs (AMD EPYC).", "BoltzTraP2, band interpolation and Boltzmann transport, 2 runs (9 atoms, 6 bands): 4 s (56 irreducible k-points) and 4 s (140 irreducible k-points) on 4 vCPUs (AMD EPYC).", "Together these used 8.9 vCPU-minutes."]}}